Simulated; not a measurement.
{"material": "Na(110) on B-ended W₂B(001) (CuAl₂ structure)", "family": "metal films on borides", "design": {"metal": "Na(110)", "substrate": "W2B(001):B"}, "interface": "Na(110) on B-ended W₂B(001) (CuAl₂ structure)", "metal_structure": "bcc", "model": "A clean film on a clean face, at 0 K. It is strained to a common cell with at least six of its atoms to a layer, and never to a smaller one or a multiple of that, even where the two lattices match, so it usually meets the face at many different sites. The work of adhesion is the work to part them, or twice the metal's surface energy if that is less. The contact angle follows from it by the Young–Dupré equation.", "method": "r²SCAN+rVV10 with PAW at 450 eV, in the DFT code. The learned potential PET-MAD searched for the face's reconstruction and the film's placing, and DFT relaxed the lowest that it found, with the ceramic's lower half held and the film's outer layers rigid. There is no dipole correction. Each material's crystal and surface energy, and an insulator's band edges, were calculated once beforehand, and aren't among this design's timed runs.", "check_against_measurements": {"summary": "The work of adhesion was compared with published wetting, mostly read at second hand (Samsonov 1973, Passerone 2006 and 2007, and others). Nearly all is of liquid drops, whose works were divided by 0.78, the median ratio of the liquids' measured tensions to the calculated surface energies. On 18 pairs, changes were 1.21 J/m² off, against 1.36 for predicting none. All 18 were calculated to wet fully, though 13 were measured at over 90°, perhaps on oxidised faces. Each value is then twice the metal's surface energy, whatever the substrate. With one disputed pair, Cu on TiB₂, the method is no better than predicting no change. The height is unchecked. Those pairs are all on TiB₂, ZrB₂ and HfB₂, so the other borides are unchecked, as are films of Sb, Bi and compounds.", "properties": {"work of adhesion": {"bar": "missed, with an error in a change of 1.21 J/m² where at most 0.45 was allowed, and 55% of signs right where 80% were needed", "least_change_taken_as_resolved": "1.3 J/m²"}}}, "known_limit": "The work to part is the strained film's, while the metal's surface energy is the unstrained one. The contact angle, the cap on the work of adhesion and any interface energy therefore mix the two, and may be biased where the strain changes the film's area by over 5%, as it does in this cell. The size of that bias wasn't calculated.", "warnings": ["This face's ending names its highest atoms, or an ionic crystal's highest cation, which needn't make up its whole outer plane."], "work_of_adhesion_J_per_m2": 0.53, "work_to_part_J_per_m2": 1.48, "work_to_part_before_sides_relax_J_per_m2": 1.55, "work_to_part_by_PET_MAD_J_per_m2": 1.29, "given_back_as_sides_relax_J_per_m2": {"film": 0.03, "ceramic": 0.04}, "contact_angle_degrees": 0, "metal_surface_energy_J_per_m2": 0.26, "ceramic_surface_energy_mean_of_both_faces_J_per_m2": 3.58, "first_layer_above_highest_ceramic_atom_angstrom": 2.08, "first_layer_to_nearest_ceramic_atom": {"Na–W": {"least_angstrom": 2.99, "mean_angstrom": 3.06, "film_atoms": 8, "film_atoms_near_the_least": 8, "near_means_within_angstrom": 0.35}, "Na–B": {"least_angstrom": 2.72, "mean_angstrom": 2.78, "film_atoms": 8, "film_atoms_near_the_least": 8, "near_means_within_angstrom": 0.35}}, "in_the_top_angstrom_of_a_cell_of_the_bare_face": "2 B and 4 W", "area_angstrom2": 92.4, "film_principal_strains": [-0.0109, -0.0675], "angle_as_laid_between_film_shortest_in_plane_bond_and_face_shortest_repeat_degrees": 36.9, "k_mesh": [5, 2, 1], "crystals": ["W₂B is indexed in I4/mcm, with a = 5.551 Å, c = 4.748 Å, as DFT relaxed it. It started from the Crystallography Open Database's entry 1511333, which PET-MAD relaxed first."], "structure_relaxed_by_PET_MAD": {"cell_angstrom": [[5.551, 0.0, 0.0], [0.0, 16.652, 0.0], [0.0, 0.0, 30.156]], "elements": ["W", "W", "W", "W", "W", "W", "W", "W", "W", "W", "W", "W", "B", "B", "B", "B", "B", "B", "W", "W", "W", "W", "W", "W", "W", "W", "W", "W", "W", "W", "B", "B", "B", "B", "B", "B", "W", "W", "W", "W", "W", "W", "W", "W", "W", "W", "W", "W", "B", "B", "B", "B", "B", "B", "W", "W", "W", "W", "W", "W", "W", "W", "W", "W", "W", "W", "B", "B", "B", "B", "B", "B", "Na", "Na", "Na", "Na", "Na", "Na", "Na", "Na", "Na", "Na", "Na", "Na", "Na", "Na", "Na", "Na", "Na", "Na", "Na", "Na", "Na", "Na", "Na", "Na", "Na", "Na", "Na", "Na", "Na", "Na", "Na", "Na"], "positions_angstrom": [[4.522, 1.905, 5.502], [4.522, 7.456, 5.502], [4.522, 13.006, 5.502], [1.036, 3.651, 5.5], [1.036, 9.202, 5.5], [1.036, 14.753, 5.5], [1.902, 1.037, 5.5], [1.902, 6.588, 5.5], [1.902, 12.139, 5.5], [3.643, 4.522, 5.502], [3.643, 10.073, 5.502], [3.643, 15.624, 5.502], [2.777, 2.777, 6.728], [2.777, 8.328, 6.728], [2.777, 13.878, 6.728], [0.0, 0.002, 6.361], [0.0, 5.552, 6.361], [0.0, 11.103, 6.361], [1.798, 4.615, 7.799], [1.798, 10.165, 7.799], [1.798, 15.716, 7.799], [3.756, 0.938, 7.797], [3.756, 6.488, 7.797], [3.756, 12.039, 7.797], [4.614, 3.754, 7.798], [4.614, 9.304, 7.798], [4.614, 14.855, 7.798], [0.937, 1.797, 7.798], [0.937, 7.348, 7.798], [0.937, 12.899, 7.798], [0.0, 0.0, 9.002], [0.0, 5.551, 9.002], [0.0, 11.102, 9.002], [2.775, 2.775, 9.002], [2.775, 8.326, 9.002], [2.775, 13.877, 9.002], [4.612, 1.842, 10.201], [4.596, 7.382, 10.212], [4.595, 12.942, 10.216], [0.957, 3.721, 10.214], [0.938, 9.266, 10.2], [0.949, 14.812, 10.21], [1.847, 0.95, 10.201], [1.836, 6.495, 10.211], [1.828, 12.057, 10.215], [3.721, 4.609, 10.216], [3.705, 10.161, 10.201], [3.721, 15.702, 10.212], [2.786, 2.787, 11.396], [2.768, 8.32, 11.39], [2.774, 13.875, 11.41], [0.01, -0.006, 11.372], [0.005, 5.549, 11.394], [-0.008, 11.113, 11.38], [1.836, 4.602, 12.588], [1.802, 10.144, 12.544], [1.843, 15.714, 12.539], [3.743, 0.955, 12.529], [3.728, 6.508, 12.584], [3.702, 12.041, 12.554], [4.626, 3.716, 12.553], [4.586, 9.283, 12.528], [4.601, 14.835, 12.581], [0.974, 1.817, 12.546], [0.934, 7.386, 12.539], [0.941, 12.928, 12.587], [0.019, 0.006, 13.334], [0.01, 5.551, 13.348], [-0.025, 11.093, 13.346], [2.803, 2.767, 13.348], [2.759, 8.334, 13.338], [2.769, 13.878, 13.351], [3.923, 17.21, 15.5], [6.604, 19.461, 15.448], [3.933, 21.37, 15.417], [7.088, 23.439, 15.441], [4.479, 25.546, 15.494], [7.348, 27.775, 15.434], [4.454, 29.697, 15.403], [6.844, 15.128, 15.447], [4.352, 15.161, 18.635], [7.095, 17.26, 18.621], [4.312, 19.338, 18.641], [7.112, 21.416, 18.657], [4.372, 23.48, 18.623], [7.175, 25.583, 18.608], [4.405, 27.668, 18.634], [7.163, 29.749, 18.642], [4.442, 17.257, 21.68], [7.217, 19.338, 21.68], [4.442, 21.42, 21.68], [7.217, 23.501, 21.68], [4.442, 25.583, 21.68], [7.217, 27.664, 21.68], [4.442, 29.746, 21.68], [7.217, 15.175, 21.68], [4.442, 15.175, 24.656], [7.217, 17.257, 24.656], [4.442, 19.338, 24.656], [7.217, 21.42, 24.656], [4.442, 23.501, 24.656], [7.217, 25.583, 24.656], [4.442, 27.664, 24.656], [7.217, 29.746, 24.656]]}, "structure_relaxed_by_DFT": {"cell_angstrom": [[5.551, 0.0, 0.0], [0.0, 16.652, 0.0], [0.0, 0.0, 30.156]], "elements": ["W", "W", "W", "W", "W", "W", "W", "W", "W", "W", "W", "W", "B", "B", "B", "B", "B", "B", "W", "W", "W", "W", "W", "W", "W", "W", "W", "W", "W", "W", "B", "B", "B", "B", "B", "B", "W", "W", "W", "W", "W", "W", "W", "W", "W", "W", "W", "W", "B", "B", "B", "B", "B", "B", "W", "W", "W", "W", "W", "W", "W", "W", "W", "W", "W", "W", "B", "B", "B", "B", "B", "B", "Na", "Na", "Na", "Na", "Na", "Na", "Na", "Na", "Na", "Na", "Na", "Na", "Na", "Na", "Na", "Na", "Na", "Na", "Na", "Na", "Na", "Na", "Na", "Na", "Na", "Na", "Na", "Na", "Na", "Na", "Na", "Na"], "positions_angstrom": [[4.522, 1.905, 5.502], [4.522, 7.456, 5.502], [4.522, 13.006, 5.502], [1.036, 3.651, 5.5], [1.036, 9.202, 5.5], [1.036, 14.753, 5.5], [1.902, 1.037, 5.5], [1.902, 6.588, 5.5], [1.902, 12.139, 5.5], [3.643, 4.522, 5.502], [3.643, 10.073, 5.502], [3.643, 15.624, 5.502], [2.777, 2.777, 6.728], [2.777, 8.328, 6.728], [2.777, 13.878, 6.728], [0.0, 0.002, 6.361], [0.0, 5.552, 6.361], [0.0, 11.103, 6.361], [1.798, 4.615, 7.799], [1.798, 10.165, 7.799], [1.798, 15.716, 7.799], [3.756, 0.938, 7.797], [3.756, 6.488, 7.797], [3.756, 12.039, 7.797], [4.614, 3.754, 7.798], [4.614, 9.304, 7.798], [4.614, 14.855, 7.798], [0.937, 1.797, 7.798], [0.937, 7.348, 7.798], [0.937, 12.899, 7.798], [0.0, 0.0, 9.002], [0.0, 5.551, 9.002], [0.0, 11.102, 9.002], [2.775, 2.775, 9.002], [2.775, 8.326, 9.002], [2.775, 13.877, 9.002], [4.603, 1.826, 10.184], [4.586, 7.367, 10.194], [4.587, 12.929, 10.196], [0.969, 3.733, 10.199], [0.951, 9.279, 10.185], [0.96, 14.823, 10.193], [1.832, 0.96, 10.186], [1.823, 6.503, 10.193], [1.815, 12.066, 10.199], [3.733, 4.596, 10.197], [3.717, 10.146, 10.183], [3.733, 15.686, 10.195], [2.787, 2.787, 11.368], [2.768, 8.318, 11.36], [2.774, 13.873, 11.385], [0.01, -0.007, 11.34], [0.004, 5.548, 11.367], [-0.009, 11.113, 11.348], [1.829, 4.587, 12.573], [1.786, 10.124, 12.527], [1.835, 15.699, 12.518], [3.76, 0.972, 12.51], [3.742, 6.524, 12.571], [3.71, 12.053, 12.536], [4.618, 3.723, 12.534], [4.566, 9.296, 12.508], [4.584, 14.846, 12.569], [0.994, 1.802, 12.529], [0.945, 7.378, 12.519], [0.952, 12.916, 12.571], [0.022, 0.003, 13.331], [0.011, 5.552, 13.348], [-0.027, 11.096, 13.347], [2.808, 2.771, 13.351], [2.757, 8.332, 13.342], [2.769, 13.877, 13.357], [3.931, 17.231, 15.483], [6.614, 19.464, 15.435], [3.937, 21.369, 15.408], [7.082, 23.408, 15.44], [4.483, 25.544, 15.47], [7.341, 27.806, 15.414], [4.457, 29.718, 15.401], [6.872, 15.115, 15.452], [4.34, 15.164, 18.568], [7.089, 17.264, 18.567], [4.317, 19.337, 18.596], [7.112, 21.41, 18.599], [4.361, 23.476, 18.556], [7.161, 25.582, 18.543], [4.389, 27.668, 18.57], [7.145, 29.747, 18.581], [4.437, 17.256, 21.64], [7.212, 19.337, 21.64], [4.437, 21.419, 21.64], [7.212, 23.5, 21.64], [4.437, 25.582, 21.64], [7.212, 27.663, 21.64], [4.437, 29.745, 21.64], [7.212, 15.174, 21.64], [4.437, 15.174, 24.617], [7.212, 17.256, 24.617], [4.437, 19.337, 24.617], [7.212, 21.419, 24.617], [4.437, 23.5, 24.617], [7.212, 25.582, 24.617], [4.437, 27.663, 24.617], [7.212, 29.745, 24.617]]}, "work_of_adhesion_is_capped": "The calculated work to part is larger than the metal's own work of cohesion, so the work of adhesion is the latter. The work to part is the interface's, and a margin of under about 0.1 J/m² doesn't settle which would break first.", "run_times": ["search of a film's placings with PET-MAD (104 atoms): 65 s on 16 vCPUs (AMD EPYC).", "r²SCAN+rVV10 relaxation of a slab, 5 runs (32 to 104 atoms): 23 to 577 s each on 16 vCPUs (Intel Xeon)."]}